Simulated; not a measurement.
{"formula": "CuNiV4O12", "space_group": "C2", "property": "surface energy and band edges", "of": {"face": "(1 0 0)", "termination": "4 O, with 2 V at 0.55 Å and O at 2.19 Å beneath it as cut"}, "method": {"name": "r²SCAN+U (U = 2.4 eV on Ni and 1 eV on V) on a slab, with HSE06 for the band edges that are marked so", "program": "dft", "known_error": "Magnets with a gap are untested, and on ten faces of other crystals ionisation energies were on average 0.8 eV too low in r²SCAN and 0.4 eV off in HSE06, and up to 1.7 and 1.1 too low. No slab in those tests had a U."}, "notes": ["The slab was started in the crystal's magnetic order, and no other was tried at the face.", "The moments are sizes, for each element's outermost atoms, however deep those lie. Each is within a sphere whose radius is about 0.4 of its atom's shortest bond, so a change in that bond at the face changes the value by that alone.", "The cut isn't flat, but goes round some atoms.", "The cut breaks 3.9 Cu–O (1.95 Å) and 3.9 Ni–O (1.98 Å) bonds per nm², for the two new faces together.", "With a U, the d or f electrons at a face may have several states, and no other was sought.", "The slab is bare and stoichiometric. A learned potential (PET-OMat) chose its cut and starting positions, from which r²SCAN+U relaxed it, with its middle held. A reconstruction may have been missed.", "The remaining notes are on the crystal's structure and ground state.", "r²SCAN binds monovalent Cu in oxides too weakly against divalent Cu and the metal, by about 0.1 eV for each Cu atom in our test against measurement. So it makes Cu₂O unstable against CuO and Cu, though the real one is stable.", "r²SCAN+U can choose the wrong magnetic order, or give one to a crystal that really has none."], "caution": "Some of these results are doubtful; see the notes after them.", "structure": {"cell": {"a": 9.76, "b": 8.753, "c": 5.822, "beta": 109.39}, "sites": [["Cu", "2a", 0, -0.0021, 0], ["Ni", "2b", 0, 0.8363, 0.5], ["V", "4c", 0.1996, 0.5063, 0.4835], ["V", "4c", 0.205, 0.3229, 0.9915], ["O", "4c", 0.1103, 0.8376, 0.8924], ["O", "4c", 0.1203, 0.003, 0.4215], ["O", "4c", 0.1353, 0.4249, 0.1873], ["O", "4c", 0.1418, 0.4008, 0.6975], ["O", "4c", 0.1438, 0.6842, 0.4718], ["O", "4c", 0.1474, 0.1444, 0.9829]], "relaxed_in": "r²SCAN+U (U = 2.4 eV on Ni and 1 eV on V)", "starting_structure": "a calculated one from the Materials Project", "slab": {"atoms": 90, "thickness_A": 23.0, "surface_cell": {"a": 5.82, "b": 8.75, "gamma": 90.0}}}, "values": {"surface_energy_J_per_m2": 0.48, "ionisation_energy_eV": 8.33, "electron_affinity_eV": 7.21, "ionisation_energy_hse06_eV": 9.6, "electron_affinity_hse06_eV": 6.24, "gap_at_face_eV": 1.12, "tensile_surface_stress_averaged_over_directions_N_per_m": 0.8, "outer_atoms_move_out_from_slab_middle_A": {"O": {"least": -1.07, "greatest": 0.33}}, "moment_within_spheres_of_topmost_atoms_μB": {"Cu": 0.67, "Ni": 1.69}, "their_moment_within_spheres_in_the_crystal_μB": {"Cu": 0.69, "Ni": 1.68}}, "ground_state": {"method": "r²SCAN+U", "program": "dft", "energy_above_hull_meV_per_atom": 10, "magnetic_order": "ferromagnetic", "kind_of_order_is_decided_in_this_method": false}, "notes_on_the_results": {"notes": ["Those differ slightly, which adds to the error of any difference between the runs, and can by itself fail a check.", "Relaxing moves O atoms by up to 1.6 Å, so the values are of a face that has rearranged, and may no longer end as it was cut.", "The remaining notes are on the crystal's structure and ground state.", "The magnetic order is undecided, since the lowest states are too close to rank with confidence.", "The crystal has moments on Cu, which has no U, and in our tests on such compounds the gap in r²SCAN+U was typically a third of HSE06's."]}, "run_times": {"this_property": ["The learned potential PET-OMat, first guess at the structure, which DFT may not use (18 atoms): 9 s on 4 vCPUs (AMD EPYC).", "The learned potential PET-OMat, screening and relaxations of candidate slabs, 6 runs: from 95 s (at most 96 atoms, 1 face) to 6.6 min (at most 96 atoms, 12 faces) on 16 vCPUs, summing to 17 min.", "r²SCAN+U single point, 22 runs (spin-polarised): from 19 s (18 atoms, 72 k-points) to 9.3 min (90 atoms, 60 k-points, cell with vacuum) on 16 vCPUs (AMD EPYC), summing to 49 min.", "r²SCAN+U single point (18 atoms, 4×4×4 k-mesh, spin-polarised): 23 s on 4 vCPUs (AMD EPYC).", "r²SCAN+U single point (108 atoms, 40 k-points, spin-polarised, cell with vacuum): 12 min on 32 vCPUs (Intel Xeon).", "r²SCAN+U relaxation in a fixed cell, 5 runs (spin-polarised, cell with vacuum): from 62 s (54 atoms, 6 k-points, 5 steps) to 7.0 min (108 atoms, 8 k-points, 7 steps) on 16 vCPUs (AMD EPYC), summing to 17 min.", "r²SCAN+U single point with band energies, 3 runs (bands at 22 k-points, spin-polarised, cell with vacuum): from 3.5 min (90 atoms, 15 k-points) to 9.4 min (108 atoms, 10 k-points) on 16 vCPUs (AMD EPYC), summing to 19 min.", "r²SCAN+U single point with band energies (18 atoms, 36 k-points, bands at 1 k-point, spin-polarised): 19 s on 4 vCPUs (AMD EPYC).", "HSE06 single point with band energies (18 atoms, 36 k-points, bands at 1 k-point, spin-polarised): 40 s on 16 vCPUs (AMD EPYC).", "HSE06 single point, 2 runs (54 atoms, 6 k-points, spin-polarised, cell with vacuum): 3.5 to 5.9 min each on 16 vCPUs (AMD EPYC).", "r²SCAN+U relaxation in a fixed cell (72 atoms, 6 k-points, spin-polarised, cell with vacuum, 10 steps): 33 min on 16 vCPUs (AMD EPYC).", "Together these used 45 vCPU-hours.", "These runs were for 6 cuts of its faces together."]}}